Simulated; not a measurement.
{"formula": "Mn3InSb5", "space_group": "P6/mmm", "property": "altermagnetism and spin splitting", "method": {"name": "r²SCAN", "program": "dft", "known_error": "Its classing of a given order agreed with a second analysis for all 137 antiferromagnets in our tests, so it is as sure as the calculated order and structure."}, "notes": ["These values belong to the calculated collinear order, which may well not be the real one, and another order would have others.", "The values leave out spin–orbit coupling.", "The remaining notes are on the crystal's structure and ground state.", "r²SCAN can give a metal moments that are too large, or that the real one lacks, and can choose the wrong order.", "r²SCAN's large moments on Mn made several metals' volumes over 5% too large in our tests."], "caution": "The crystal's structure or ground state is in some doubt; see the notes after the results.", "values": {"is_altermagnet": false, "largest_spin_moment_within_a_sphere_μB": 3.18}, "structure": {"cell": {"a": 5.459, "c": 8.533}, "sites": [["Mn", "3f", 0.5, 0, 0], ["In", "1b", 0, 0, 0.5], ["Sb", "1a", 0, 0, 0], ["Sb", "4h", "1/3", "2/3", 0.266]], "relaxed_in": "r²SCAN", "starting_structure": "a calculated one from the Open Quantum Materials Database"}, "ground_state": {"method": "r²SCAN", "program": "dft", "energy_above_hull_meV_per_atom": 208, "magnetic_order": "antiferromagnetic", "kind_of_order_is_decided_in_this_method": false}, "notes_on_the_results": {"notes": ["In the calculated order, spins are parallel out to 8.19 Å, and opposed in all of the Mn–Mn pairs at 8.53 Å and in all at 8.96 Å. The real crystal's pattern can be another.", "It isn't an altermagnet, since a translation takes one spin's atoms to the other's, which makes the two spins' bands the same at every k-point. None of the orders that were searched is one.", "The remaining notes are on the crystal's structure and ground state.", "The magnetic order is undecided, since the lowest states are too close to rank with confidence."]}}